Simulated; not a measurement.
{"material": "amorphous Zr₀.₆Si₀.₄O₁.₄₅N₀.₃₆ on 4H-SiC", "family": "amorphous insulators on GaN and silicon carbide", "design": {"channel": "4H-SiC", "host": "Zr", "guest": "Si", "share": 0.4, "nitrogen": 0.2}, "what": "one cell of amorphous Zr₀.₆Si₀.₄O₁.₄₅N₀.₃₆", "formula": "Zr23N14O55Si15", "method": "Quenched from the melt with the learned potential PET-MAD, which also gave the vibrations, and relaxed with its cell in r²SCAN (our DFT code). The gap with vibrations is from one snapshot, so its difference from the gap at rest is noisy. A gap is at Γ. It passes over one filled level for every 20 anions, and up to as many empty ones that are spread over fewer than ten atoms. The optical permittivity is from r²SCAN in VASP.", "check_against_measurements": {"summary": "Barriers for holes were compared with 18 photoemission values from three groups, mostly of simple oxides on GaN. A change of insulator within one group's values was 0.63 eV off, against 1.03 eV for predicting no change, but among the metal oxides alone it was hardly better than predicting no change. Barriers for electrons failed the same check (1.6 eV off, no better than no change), and oxynitrides, the interface's own dipole and the other properties are unchecked.", "properties": {"barrier for holes": {"bar": "missed, with an error in a change of 0.63 eV, where 0.5 was allowed and predicting no change gives 1.03", "least_change_taken_as_resolved": "0.65 eV"}}, "failed": {"barrier for electrons": "an error in a change of 1.63 eV, against a bar of 0.50 and 1.60 for predicting no change"}}, "known_limit": "Against 12 measured cases on GaN and SiC, ten of this method's conduction edges were within about 0.8 eV, as often high as low. MgO's was about 3 eV too low, and that of an oxide of Al and Ti 1.5 eV too high. So a change in the barrier for electrons between insulators was no better than predicting none.", "caveats": ["By our own rule, a cell is partly crystallised if its cations' strongest Bragg peak is over half a perfect crystal's. Glassy ones have 0.15 to 0.4 of it, and some lie between.", "The hybrid's gaps of these glasses can miss those of real films by about 2 eV either way. Silica's is 9.9 eV against a measured 8.9 (Afanas'ev and Stesmans, 2000), and MgO's barriers on GaN are 2.3 eV for holes and 0.1 for electrons, against a measured 1.2 and 2.8 (Supardan and colleagues, 2019)."], "quench_ps": 13.8, "partly_crystallised": false, "density_g_cm3": 4.132, "optical_permittivity_zz": 3.894, "gap_ev": {"r2scan": 3.937, "hse06": 4.906, "dielectric_dependent_pbe0": 5.73, "dielectric_dependent_pbe0_with_vibrations": 5.688}, "cations": {"Si": {"anions_around": 4.0, "median_bond_angstrom": 1.652}, "Zr": {"anions_around": 6.087, "median_bond_angstrom": 2.151}}, "largest_force_left_ev_angstrom": 0.021, "structure_from_learned_potential": {"lattice_angstrom": [[11.356, 0.0, 0.0], [0.0, 11.356, 0.0], [0.0, 0.0, 11.356]], "sites_fractional": [["O", 0.3004, 0.0175, 0.6293], ["O", 0.6725, 0.4956, 0.9574], ["O", 0.9942, 0.9391, 0.5562], ["O", 0.4197, 0.6131, 0.0321], ["N", 0.4559, 0.8663, 0.0479], ["O", 0.4361, 0.6253, 0.5943], ["Si", 0.8666, 0.8757, 0.5794], ["Si", 0.7164, 0.2476, 0.2184], ["Zr", 0.5046, 0.9187, 0.8755], ["Si", 0.1328, 0.1069, 0.3287], ["Si", 0.9075, 0.0583, 0.1717], ["Si", 0.6522, 0.6481, 0.2746], ["Zr", 0.272, 0.3717, 0.3428], ["N", 0.0232, 0.138, 0.2257], ["O", 0.0989, 0.744, 0.5038], ["O", 0.0894, 0.4029, 0.3159], ["Zr", 0.9682, 0.288, 0.3618], ["O", 0.5357, 0.0889, 0.4894], ["O", 0.1023, 0.5233, 0.5997], ["Zr", 0.2367, 0.1776, 0.0958], ["O", 0.4055, 0.2878, 0.4385], ["O", 0.6489, 0.6143, 0.1374], ["Zr", 0.1221, 0.6645, 0.8449], ["Si", 0.2854, 0.8913, 0.3679], ["O", 0.767, 0.9834, 0.5566], ["O", 0.7956, 0.4019, 0.731], ["N", 0.5769, 0.056, 0.9737], ["O", 0.275, 0.64, 0.7645], ["N", 0.3146, 0.824, 0.5017], ["Zr", 0.0649, 0.5646, 0.2187], ["Zr", 0.4513, 0.1452, 0.3206], ["Zr", 0.3005, 0.4588, 0.0497], ["O", 0.3878, 0.9887, 0.3749], ["Zr", 0.3868, 0.6622, 0.4323], ["O", 0.6932, 0.1898, 0.6465], ["N", 0.8455, 0.3146, 0.974], ["N", 0.8448, 0.7917, 0.4547], ["O", 0.8203, 0.3237, 0.2752], ["Si", 0.7055, 0.3596, 0.9907], ["O", 0.4994, 0.5936, 0.816], ["O", 0.3675, 0.4095, 0.2097], ["N", 0.6311, 0.3043, 0.8672], ["Zr", 0.5964, 0.6517, 0.9791], ["Zr", 0.6369, 0.473, 0.7598], ["O", 0.5802, 0.9956, 0.2307], ["O", 0.9695, 0.5077, 0.0924], ["O", 0.6661, 0.8174, 0.9217], ["O", 0.221, 0.5952, 0.1427], ["Si", 0.7028, 0.0505, 0.6684], ["O", 0.6881, 0.7861, 0.2606], ["O", 0.1551, 0.5015, 0.9228], ["Si", 0.5136, 0.0001, 0.1016], ["O", 0.4155, 0.105, 0.1353], ["O", 0.5746, 0.4177, 0.6102], ["Zr", 0.1617, 0.8892, 0.6034], ["N", 0.844, 0.5877, 0.5916], ["O", 0.7896, 0.0488, 0.7865], ["O", 0.9273, 0.9926, 0.042], ["O", 0.5758, 0.8425, 0.465], ["N", 0.2373, 0.5598, 0.4058], ["O", 0.782, 0.1289, 0.1668], ["Si", 0.8482, 0.6381, 0.455], ["N", 0.2558, 0.1857, 0.2803], ["O", 0.5828, 0.981, 0.704], ["O", 0.9613, 0.6011, 0.7854], ["O", 0.9845, 0.5914, 0.4017], ["O", 0.646, 0.3165, 0.1124], ["Zr", 0.4628, 0.9345, 0.5557], ["Zr", 0.8131, 0.2438, 0.8085], ["Zr", 0.0004, 0.8452, 0.3548], ["Zr", 0.0893, 0.9312, 0.9506], ["N", 0.4365, 0.2119, 0.7202], ["O", 0.0862, 0.177, 0.4445], ["Si", 0.8428, 0.6622, 0.7203], ["Zr", 0.6923, 0.9193, 0.3579], ["O", 0.1104, 0.2112, 0.9577], ["Si", 0.4092, 0.6664, 0.7273], ["O", 0.7574, 0.5901, 0.3546], ["Si", 0.0834, 0.1828, 0.8185], ["O", 0.5242, 0.6243, 0.3312], ["O", 0.9156, 0.3392, 0.5176], ["O", 0.6134, 0.2198, 0.3114], ["Si", 0.1153, 0.6008, 0.4831], ["O", 0.1364, 0.8355, 0.7624], ["O", 0.4376, 0.8087, 0.7383], ["Zr", 0.4881, 0.2017, 0.9041], ["O", 0.3574, 0.291, 0.9889], ["N", 0.1528, 0.9578, 0.3594], ["O", 0.1934, 0.7747, 0.9782], ["O", 0.3634, 0.0454, 0.8524], ["O", 0.3182, 0.7875, 0.2741], ["O", 0.9638, 0.8003, 0.9262], ["O", 0.1622, 0.3575, 0.1049], ["Zr", 0.3213, 0.7483, 0.0973], ["O", 0.0389, 0.0459, 0.8208], ["O", 0.0358, 0.7415, 0.227], ["O", 0.1937, 0.008, 0.0651], ["Zr", 0.956, 0.4345, 0.6508], ["Zr", 0.5281, 0.2565, 0.5754], ["Si", 0.3236, 0.1171, 0.731], ["N", 0.8462, 0.8141, 0.7129], ["N", 0.9925, 0.2947, 0.7819], ["O", 0.7244, 0.6308, 0.794], ["Zr", 0.0231, 0.3794, 0.9799], ["O", 0.2023, 0.1885, 0.7421], ["O", 0.8759, 0.9585, 0.2791], ["Zr", 0.8234, 0.8916, 0.8829]]}, "structure_after_r2scan": {"lattice_angstrom": [[11.345, -0.026, -0.405], [-0.026, 11.602, 0.098], [-0.405, 0.098, 10.992]], "sites_fractional": [["O", 0.3015, 0.0183, 0.6173], ["O", 0.6588, 0.4695, 0.9299], ["O", 0.9906, 0.9399, 0.5561], ["O", 0.4353, 0.599, 0.0171], ["N", 0.4503, 0.8698, 0.0556], ["O", 0.4484, 0.6304, 0.5607], ["Si", 0.8672, 0.8781, 0.5953], ["Si", 0.7001, 0.286, 0.2522], ["Zr", 0.4993, 0.9072, 0.877], ["Si", 0.1307, 0.106, 0.3193], ["Si", 0.8743, 0.0736, 0.1931], ["Si", 0.6302, 0.6556, 0.2701], ["Zr", 0.2418, 0.3317, 0.3195], ["N", 0.005, 0.1365, 0.2314], ["O", 0.0821, 0.746, 0.5092], ["O", 0.0664, 0.4043, 0.296], ["Zr", 0.9503, 0.2866, 0.3424], ["O", 0.5359, 0.082, 0.4856], ["O", 0.0967, 0.5407, 0.6344], ["Zr", 0.2577, 0.1624, 0.0692], ["O", 0.3851, 0.2615, 0.4382], ["O", 0.6622, 0.5989, 0.1436], ["Zr", 0.1594, 0.6314, 0.8245], ["Si", 0.2718, 0.8916, 0.3555], ["O", 0.7658, 0.9824, 0.5593], ["O", 0.7962, 0.389, 0.7249], ["N", 0.5886, 0.034, 0.9704], ["O", 0.3041, 0.6308, 0.7385], ["N", 0.3049, 0.818, 0.4911], ["Zr", 0.0843, 0.5735, 0.2209], ["Zr", 0.4495, 0.1392, 0.3186], ["Zr", 0.3301, 0.4455, 0.0612], ["O", 0.3847, 0.9765, 0.3578], ["Zr", 0.3546, 0.6596, 0.4059], ["O", 0.6966, 0.1873, 0.6381], ["N", 0.8616, 0.3209, 0.9831], ["N", 0.8369, 0.7905, 0.4691], ["O", 0.798, 0.3761, 0.3035], ["Si", 0.7149, 0.3478, 0.9886], ["O", 0.5343, 0.6145, 0.7863], ["O", 0.3777, 0.3916, 0.2307], ["N", 0.6552, 0.261, 0.8772], ["Zr", 0.6205, 0.6333, 0.9704], ["Zr", 0.6682, 0.5063, 0.7216], ["O", 0.5895, 0.0074, 0.2379], ["O", 0.004, 0.5145, 0.0736], ["O", 0.6553, 0.8097, 0.9281], ["O", 0.2456, 0.5821, 0.1556], ["Si", 0.6996, 0.0509, 0.6662], ["O", 0.6732, 0.7884, 0.2544], ["O", 0.1858, 0.4837, 0.9203], ["Si", 0.5225, 0.9953, 0.1012], ["O", 0.4341, 0.1086, 0.1164], ["O", 0.5729, 0.4184, 0.6028], ["Zr", 0.1649, 0.8912, 0.5947], ["N", 0.8074, 0.5978, 0.6278], ["O", 0.7934, 0.0511, 0.7896], ["O", 0.8346, 0.0349, 0.057], ["O", 0.574, 0.837, 0.4714], ["N", 0.1974, 0.5691, 0.4073], ["O", 0.7873, 0.1704, 0.2499], ["Si", 0.8211, 0.6421, 0.4799], ["N", 0.2584, 0.157, 0.2573], ["O", 0.584, 0.9806, 0.7048], ["O", 0.9822, 0.6252, 0.8076], ["O", 0.949, 0.5762, 0.4476], ["O", 0.6498, 0.3198, 0.114], ["Zr", 0.4602, 0.9284, 0.5499], ["Zr", 0.8203, 0.2346, 0.8128], ["Zr", 0.9839, 0.8465, 0.3612], ["Zr", 0.1102, 0.9099, 0.9172], ["N", 0.4456, 0.2052, 0.7142], ["O", 0.1225, 0.2098, 0.4192], ["Si", 0.8558, 0.6802, 0.7569], ["Zr", 0.6876, 0.9119, 0.3692], ["O", 0.1287, 0.2141, 0.9433], ["Si", 0.4291, 0.6716, 0.697], ["O", 0.7107, 0.6019, 0.3876], ["Si", 0.0944, 0.1852, 0.8005], ["O", 0.4865, 0.6514, 0.2816], ["O", 0.9354, 0.3219, 0.5173], ["O", 0.5928, 0.2536, 0.3332], ["Si", 0.0917, 0.6049, 0.5008], ["O", 0.1492, 0.823, 0.7545], ["O", 0.4412, 0.8124, 0.7138], ["Zr", 0.5013, 0.1908, 0.9056], ["O", 0.376, 0.2921, 0.9829], ["N", 0.1407, 0.961, 0.3649], ["O", 0.2092, 0.7492, 0.968], ["O", 0.3609, 0.0461, 0.849], ["O", 0.283, 0.7894, 0.2578], ["O", 0.9582, 0.8602, 0.9714], ["O", 0.1847, 0.3381, 0.1169], ["Zr", 0.3453, 0.729, 0.0959], ["O", 0.0564, 0.0493, 0.8035], ["O", 0.0116, 0.7281, 0.2485], ["O", 0.1947, 0.0026, 0.0422], ["Zr", 0.9482, 0.4287, 0.6447], ["Zr", 0.5286, 0.2578, 0.5667], ["Si", 0.3268, 0.1192, 0.7192], ["N", 0.8506, 0.8249, 0.7349], ["N", 0.9987, 0.2981, 0.7769], ["O", 0.7631, 0.6335, 0.8514], ["Zr", 0.0388, 0.375, 0.9811], ["O", 0.2078, 0.1952, 0.7205], ["O", 0.8574, 0.9605, 0.2872], ["Zr", 0.8005, 0.9188, 0.92]]}, "run_times": ["r²SCAN and HSE06 on the channel's crystal in our DFT code (8 atoms): 8 s on 16 vCPUs (Intel Xeon).", "melt, quench and vibrations of the glass with PET-MAD, 6 runs (107 atoms): 1,816 to 1,917 s each on 4 vCPUs (AMD EPYC).", "r²SCAN relaxation of the glass in our DFT code, 6 runs (107 atoms): 194 to 818 s each on 16 vCPUs (Intel Xeon).", "levels of the glass in our DFT code, once with HSE06 and twice with dielectric-dependent PBE0, 6 runs (107 atoms): 293 to 1,226 s each on 16 vCPUs (Intel Xeon).", "melt and quench of the insulator on the channel with PET-MAD, 10 runs (278 atoms): 1,260 to 1,897 s each on 16 vCPUs (AMD EPYC).", "r²SCAN relaxation of the stack in our DFT code, 10 runs (374 atoms): 201 to 649 s each on 16 vCPUs (Intel Xeon)."]}